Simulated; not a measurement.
{"formula": "Sm2ErYP4", "space_group": "P2/m", "property": "vacancy", "of": {"defect": "Y vacancy", "charge": 0}, "method": {"name": "r²SCAN supercell, relaxed in a fixed cell", "program": "our DFT code", "known_error": "In 25 pure metals the vacancy's energy was 0.3 eV from the measured one on average and up to 1.1 eV off; no alloy or metallic compound was checked, and of magnetic compounds only two oxides, whose O vacancies were 0.3 and 0.9 eV too high."}, "notes": ["It is in a supercell of 48 atoms that repeats every 10.7 Å.", "Its cell was run without spin, so no moment was looked for. The defect shifts the Fermi level of so small a cell, so the energy can lie 0.5 eV above a lone defect's.", "In the compound the chemical potential of Y is at most its element's, and wherever it is lower, the vacancy costs less by as much.", "The remaining notes are on the crystal's structure and ground state.", "Sm and Er are calculated as trivalent, with their 4f electrons held in the core, so those moments and levels are left out. Their PAW files are pslibrary's, regenerated with an added f projector that was set by agreement with VASP."], "structure": {"cell": {"a": 7.015, "b": 4.051, "c": 7.016, "beta": 109.48}, "sites": [["Sm", "1a", 0, 0, 0], ["Sm", "1f", 0, 0.5, 0.5], ["Er", "1e", 0.5, 0.5, 0], ["Y", "1g", 0.5, 0, 0.5], ["P", "2m", 0.2576, 0, 0.754], ["P", "2n", 0.2565, 0.5, 0.2507]], "relaxed_in": "r²SCAN", "starting_structure": "a calculated one from the Alexandria database"}, "values": {"formation_energy_with_its_atom_put_in_its_element_eV": 7.69, "the_same_with_no_atom_moved_eV": 7.85, "element_as": "hcp Y (space group P6_3/mmc, ferromagnetic in r²SCAN, unlike the real metal; the moments lower that metal by about 40 meV per Y atom)", "change_of_net_moment_without_4f_moments_muB": null}, "ground_state": {"method": "r²SCAN", "program": "our DFT code", "energy_above_hull_meV_per_atom": 5, "magnetic_order_without_4f_moments": "none"}, "notes_on_the_results": {"notes": ["Relaxing moves the nearest atoms: 6 P by 0.07 Å outwards.", "A learned potential (PET-OMat) gave DFT its first guess, and found no other low minimum by pushing the atoms around this vacancy.", "The 4f electrons of Sm and Er are held in the core, so their moments are left out, and their number can't change beside a vacancy."]}, "run_times": {"this_property": ["The learned potential PET-OMat, relaxations of a supercell with a vacancy (47 atoms, 1 defect position): 26 s on 16 vCPUs (AMD EPYC).", "Our DFT code, r²SCAN relaxation in a fixed cell, 2 runs (18 k-points, 4 steps): 30 s (48 atoms) and 76 s (47 atoms) on 16 vCPUs (Intel Xeon).", "Our DFT code, r²SCAN single point, 3 runs: from 34 s (47 atoms, 18 k-points) to 4.3 min (47 atoms, 144 k-points) on 16 vCPUs (Intel Xeon), summing to 5.8 min.", "Our DFT code, r²SCAN single point (8 atoms, 108 k-points): 18 s on 4 vCPUs (Intel Xeon).", "Together these used 2.1 vCPU-hours.", "Its runs, timed or not, include those on the perfect crystal, but not any shared ones behind its element's energy."]}}